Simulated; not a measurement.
{"material": "Au on AlAs(001)", "family": "semiconductors under one contact", "design": {"semiconductor": "AlAs", "face": "(001)", "contact": "Au"}, "name": "Au on AlAs(001)", "semiconductor": "AlAs", "semiconductor_face": "(001)", "contact": "Au", "contact_structure": "fcc", "contact_space_group": "Fm-3m", "spin": "none, so any magnetic order is left out", "terminating_element": null, "segregated_element": null, "method": "Periodic cells of alternating semiconductor and contact, each with two interfaces and its own orientation of the contact, which takes the strain. The learned potential PET-MAD chose each cell's endings and arrangement. Our DFT code then relaxed all but the semiconductor's middle in r²SCAN (PAW, 480 eV). A barrier joins r²SCAN's Fermi level to the bulk's HSE06 band edges through the electrostatic potential in that middle, with spin–orbit coupling in the valence edge. It and the interface energy are means of the cell's two interfaces. The interface energy is against the bulk semiconductor and the strained contact, whose strain energy is the learned potential's, at the chemical potentials given, which are in the middle of any range that is left free, and against the pure element for any added atoms. That with no reservoir has each cell at the potentials that favour it least, of those that the two crystals allow. A relaxation has settled once its forces are under 0.12 eV/Å and the next step promises under 0.03 eV, or once they are under 0.35 eV/Å and two steps have gained under 0.03 eV.", "check_against_measurements": {"summary": "The calculated electron barriers were compared with 84 published values, for cleanly laid metals and a few silicides on 16 semiconductors, and their difference between two semiconductors under one contact was 0.42 eV off (root mean square), or 0.38 eV without two partly finished cases. Diamond, SiC, GaN and ZnO were then set aside, as their barriers had been 0.6 to 1.2 eV off in separate checks of changing the contact, and on the other eleven it was 0.30 eV off, against 0.58 eV for predicting none, with barriers that were 0.16 eV too low on average, and nearly 0.4 eV on ZnS, ZnTe and CdTe. The difference between two contacts on one III–V crystal was worse than predicting none, and so was that between two nitrides or other such compounds on Si or Ge. On Ge, counting a later comparison, six of the seven contacts that were calculated under 0.35 eV measure 0.49 to 0.60. The ordered alloys, InAs, GaSb, AlSb, AlP, BP, BAs, BeTe, CdSe, the polar faces of CdS, compound contacts on any of these but Si and Ge, hole barriers, interface energies and the effect of changing the face are unchecked.", "properties": {"electron barrier": {"bar": "missed, with an error in a change of 0.42 eV, against a bar of 0.40 and 1.50 for predicting no change, once two partly finished cases are counted", "least_change_taken_as_resolved": "0.45 eV"}}, "failed": {"a barrier's change between two contacts on one III–V crystal": "an error in a change of 0.22 eV, against a bar of 0.40 and 0.17 for predicting no change", "a barrier's change between two nitrides or other such compounds on Si or Ge": "an error in a change of 0.36 eV, against a bar of 0.40 and 0.26 for predicting no change"}}, "notes": ["arsenic's chemical potential is against its layers as r²SCAN relaxed them, which lie much further apart than in grey arsenic", "every interface is clean and at 0 K; the search lets the outer 3 to 4 Å of each crystal mix, which for a reactive metal can take up most or all of the contact, as that may be only 11 Å thick", "the search is short and can miss the lowest arrangement, and the barriers have no image lowering or band bending", "the k-mesh is shifted to leave out the zone's centre, so states at a band's very edge aren't sampled; a negative barrier means that the Fermi level lies in the band, and its size is rough", "VASP supplied the band edges' small steps from the k-mesh to the true extrema, and the spin–orbit shift"], "caution": "Some of these results are doubtful; see the notes after them.", "electron_barrier_eV": 1.13, "hole_barrier_eV": 0.87, "hse06_band_gap_eV": 1.99, "interface_energy_J_per_m2": 0.39, "interface_energy_with_no_reservoir_J_per_m2": 0.8, "values_are": "means over the cells", "cells_without_a_result": 0, "barrier_standard_error_eV": 0.07, "barrier_standard_error_is": "from the 0.14 eV by which such a contact's cells usually scatter", "chemical_potentials_against_the_elements_eV": {"Al": -0.63, "As": -0.63, "Au": 0.0}, "cells": [{"contact_face": "(100)", "contact_strains_percent": [-2.7, -2.7], "area_angstrom2": 64.4, "formula": "Al38As32Au55", "electron_barrier_eV": 1.12, "hole_barrier_eV": 0.87, "interface_energy_J_per_m2": 0.24, "k_mesh": [4, 4, 1], "largest_force_eV_per_angstrom": 0.067, "relaxation_settled": true, "thickest_mixed_layer_angstrom": 1.5, "contact_atoms": 55, "contact_atoms_over_3.6_angstrom_from_the_semiconductors": 34, "structure_from_the_learned_potential": {"lattice_angstrom": [[8.028, 0.0, 0.0], [0.0, 8.028, 0.0], [-2.083, -1.992, 39.786]], "species": ["Au", "Au", "Au", "Au", "Au", "Au", "Au", "Au", "Al", "Al", "Au", "Au", "Au", "Au", "Au", "Au", "Au", "Al", "Al", "Al", "Al", "As", "As", "As", "As", "Al", "Al", "Al", "Al", "As", "As", "As", "As", "Al", "Al", "Al", "Al", "As", "As", "As", "As", "Al", "Al", "Al", "Al", "As", "As", "As", "As", "Al", "Al", "Al", "Al", "As", "As", "As", "As", "Al", "Al", "Al", "Al", "As", "As", "As", "As", "Al", "Al", "Al", "Al", "As", "As", "As", "As", "Al", "Al", "Al", "Al", "As", "As", "As", "As", "Al", "Al", "Al", "Al", "Au", "Au", "Au", "Au", "Au", "Au", "Au", "Au", "Au", "Au", "Au", "Au", "Au", "Au", "Au", "Au", "Au", "Au", "Au", "Au", "Au", "Au", "Au", "Au", "Au", "Au", "Au", "Au", "Au", "Au", "Au", "Au", "Au", "Au", "Au", "Au", "Au", "Au", "Au", "Au"], "cartesian_positions_angstrom": [[2.041, 6.012, -17.157], [2.06, 1.998, -17.16], [6.079, 6.01, -17.016], [0.038, 4.0, -16.988], [0.037, 8.025, -16.989], [4.094, 8.017, -16.997], [6.087, 1.999, -16.953], [4.092, 4.003, -16.993], [0.206, 1.996, -15.301], [0.231, 6.012, -15.258], [3.785, 1.99, -14.957], [3.735, 6.01, -14.908], [1.792, 3.991, -14.542], [1.789, 0.0, -14.542], [6.127, 7.441, -14.423], [6.133, 4.596, -14.417], [6.268, 2.005, -13.714], [3.958, 4.01, -13.016], [3.957, 8.028, -13.015], [8.02, 3.983, -12.781], [8.016, 0.017, -12.782], [3.984, 6.019, -11.455], [4.019, 2.006, -11.44], [8.016, 6.015, -11.341], [0.044, 2.0, -11.266], [5.97, 6.021, -9.974], [2.026, 6.022, -9.962], [5.994, 2.007, -9.933], [2.085, 2.007, -9.905], [6.002, 8.018, -8.531], [6.003, 4.024, -8.531], [2.023, 4.027, -8.519], [2.022, 8.014, -8.519], [8.022, 0.0, -7.112], [8.023, 4.015, -7.112], [4.018, 4.018, -7.086], [4.017, 8.023, -7.086], [4.015, 6.02, -5.667], [4.014, 2.007, -5.673], [8.027, 6.021, -5.685], [8.026, 2.007, -5.685], [6.021, 2.007, -4.257], [6.021, 6.021, -4.257], [2.007, 2.007, -4.257], [2.007, 6.021, -4.257], [6.021, 4.014, -2.838], [6.021, 0.0, -2.838], [2.007, 4.014, -2.838], [2.007, 0.0, -2.838], [0.0, 0.0, -1.419], [0.0, 4.014, -1.419], [4.014, 0.0, -1.419], [4.014, 4.014, -1.419], [0.0, 2.007, 0.0], [0.0, 6.021, 0.0], [4.014, 2.007, 0.0], [4.014, 6.021, 0.0], [2.007, 6.021, 1.419], [2.007, 2.007, 1.419], [6.021, 6.021, 1.419], [6.021, 2.007, 1.419], [2.007, 0.0, 2.838], [2.007, 4.014, 2.838], [6.021, 0.0, 2.838], [6.021, 4.014, 2.838], [4.014, 4.014, 4.257], [4.014, 0.0, 4.257], [8.028, 4.014, 4.257], [8.028, 0.0, 4.257], [4.014, 6.02, 5.682], [4.014, 2.006, 5.682], [8.028, 6.02, 5.682], [8.028, 2.006, 5.682], [6.021, 2.009, 7.098], [6.021, 6.022, 7.098], [2.007, 2.009, 7.098], [2.007, 6.022, 7.098], [6.022, 8.028, 8.526], [6.022, 4.014, 8.526], [2.009, 4.014, 8.526], [2.009, 8.028, 8.526], [0.001, 4.019, 10.033], [0.001, 0.006, 10.033], [4.014, 4.019, 10.033], [4.014, 0.006, 10.033], [4.015, 2.014, 11.657], [8.028, 2.014, 11.657], [8.028, 6.027, 11.657], [4.015, 6.027, 11.657], [2.008, 0.007, 11.879], [6.022, 4.021, 11.879], [6.022, 0.007, 11.879], [2.008, 4.021, 11.879], [4.021, 0.007, 14.014], [0.008, 0.007, 14.014], [4.021, 4.021, 14.013], [0.008, 4.021, 14.015], [2.015, 6.028, 14.04], [2.015, 2.014, 14.04], [6.029, 6.028, 14.039], [6.03, 2.014, 14.039], [4.025, 2.013, 16.206], [2.02, 0.007, 16.197], [4.024, 6.028, 16.206], [2.02, 4.02, 16.197], [0.013, 2.013, 16.207], [6.03, 0.007, 16.194], [0.013, 6.028, 16.208], [6.032, 4.021, 16.194], [2.029, 2.012, 18.376], [0.017, 0.006, 18.371], [2.03, 6.028, 18.376], [0.018, 4.02, 18.368], [6.024, 2.011, 18.362], [4.023, 0.007, 18.394], [6.024, 6.029, 18.362], [4.023, 4.02, 18.381], [0.01, 2.011, 20.503], [6.011, 0.007, 20.532], [0.01, 6.027, 20.503], [6.016, 4.02, 20.518], [4.022, 2.018, 20.58], [2.037, 0.006, 20.576], [4.022, 6.021, 20.578], [2.024, 4.019, 20.568]]}, "structure_relaxed_in_r2scan": {"lattice_angstrom": [[8.028, 0.0, 0.0], [0.0, 8.028, 0.0], [-2.161, -1.995, 39.915]], "species": ["Au", "Au", "Au", "Au", "Au", "Au", "Au", "Au", "Al", "Al", "Au", "Au", "Au", "Au", "Au", "Au", "Au", "Al", "Al", "Al", "Al", "As", "As", "As", "As", "Al", "Al", "Al", "Al", "As", "As", "As", "As", "Al", "Al", "Al", "Al", "As", "As", "As", "As", "Al", "Al", "Al", "Al", "As", "As", "As", "As", "Al", "Al", "Al", "Al", "As", "As", "As", "As", "Al", "Al", "Al", "Al", "As", "As", "As", "As", "Al", "Al", "Al", "Al", "As", "As", "As", "As", "Al", "Al", "Al", "Al", "As", "As", "As", "As", "Al", "Al", "Al", "Al", "Au", "Au", "Au", "Au", "Au", "Au", "Au", "Au", "Au", "Au", "Au", "Au", "Au", "Au", "Au", "Au", "Au", "Au", "Au", "Au", "Au", "Au", "Au", "Au", "Au", "Au", "Au", "Au", "Au", "Au", "Au", "Au", "Au", "Au", "Au", "Au", "Au", "Au", "Au", "Au"], "cartesian_positions_angstrom": [[2.055, 6.016, -17.25], [2.087, 2.002, -17.26], [6.148, 6.015, -17.02], [0.083, 3.991, -17.033], [0.082, 8.04, -17.034], [4.152, 8.024, -17.038], [6.126, 2.003, -16.939], [4.151, 4.006, -17.034], [0.261, 2.002, -15.332], [0.253, 6.016, -15.299], [3.736, 1.999, -15.003], [3.678, 6.018, -14.958], [1.783, 3.997, -14.479], [1.78, 0.007, -14.478], [6.085, 7.422, -14.378], [6.087, 4.623, -14.374], [6.265, 2.009, -13.79], [3.935, 4.012, -12.975], [3.933, 8.025, -12.975], [7.984, 3.993, -12.772], [7.981, 0.019, -12.772], [3.987, 6.019, -11.442], [4.014, 2.005, -11.44], [8.014, 6.02, -11.343], [0.03, 2.006, -11.278], [5.974, 6.021, -9.971], [2.02, 6.021, -9.959], [5.991, 2.007, -9.931], [2.071, 2.007, -9.903], [6.0, 8.019, -8.529], [5.999, 4.024, -8.529], [2.016, 4.027, -8.516], [2.017, 8.015, -8.516], [8.018, 0.001, -7.114], [8.018, 4.014, -7.114], [4.013, 4.018, -7.089], [4.014, 8.024, -7.089], [4.014, 6.021, -5.67], [4.014, 2.007, -5.676], [8.026, 6.021, -5.687], [8.025, 2.007, -5.688], [6.021, 2.007, -4.257], [6.021, 6.021, -4.257], [2.007, 2.007, -4.257], [2.007, 6.021, -4.257], [6.021, 4.014, -2.838], [6.021, 0.0, -2.838], [2.007, 4.014, -2.838], [2.007, 0.0, -2.838], [0.0, 0.0, -1.419], [0.0, 4.014, -1.419], [4.014, 0.0, -1.419], [4.014, 4.014, -1.419], [0.0, 2.007, 0.0], [0.0, 6.021, 0.0], [4.014, 2.007, 0.0], [4.014, 6.021, 0.0], [2.007, 6.021, 1.419], [2.007, 2.007, 1.419], [6.021, 6.021, 1.419], [6.021, 2.007, 1.419], [2.007, 0.0, 2.838], [2.007, 4.014, 2.838], [6.021, 0.0, 2.838], [6.021, 4.014, 2.838], [4.014, 4.014, 4.257], [4.014, 0.0, 4.257], [8.028, 4.014, 4.257], [8.028, 0.0, 4.257], [4.013, 6.021, 5.67], [4.013, 2.008, 5.67], [8.03, 6.021, 5.671], [8.03, 2.008, 5.671], [6.021, 2.01, 7.084], [6.021, 6.021, 7.084], [2.009, 2.01, 7.094], [2.009, 6.021, 7.093], [6.022, 8.03, 8.5], [6.022, 4.016, 8.502], [2.009, 4.016, 8.52], [2.009, 8.03, 8.513], [-0.007, 4.018, 10.006], [-0.005, 0.004, 9.999], [4.026, 4.018, 10.005], [4.023, 0.004, 10.001], [4.022, 2.01, 11.594], [8.031, 2.011, 11.591], [8.031, 6.026, 11.591], [4.021, 6.026, 11.594], [2.012, 0.005, 11.894], [6.021, 4.019, 11.92], [6.027, 0.005, 11.912], [2.017, 4.019, 11.901], [4.024, 0.006, 13.997], [0.009, 0.006, 14.006], [4.022, 4.02, 14.014], [0.007, 4.02, 14.002], [2.013, 6.029, 14.058], [2.013, 2.011, 14.058], [6.032, 6.03, 14.064], [6.032, 2.01, 14.064], [4.024, 2.01, 16.232], [2.024, 0.007, 16.22], [4.024, 6.032, 16.232], [2.02, 4.021, 16.224], [0.015, 2.013, 16.234], [6.032, 0.007, 16.233], [0.015, 6.028, 16.234], [6.033, 4.021, 16.228], [2.039, 2.015, 18.412], [0.032, 0.007, 18.395], [2.039, 6.027, 18.411], [0.028, 4.021, 18.398], [6.021, 2.015, 18.375], [4.016, 0.007, 18.432], [6.021, 6.027, 18.376], [4.017, 4.021, 18.416], [0.016, 2.015, 20.564], [6.006, 0.007, 20.557], [0.016, 6.027, 20.564], [6.003, 4.021, 20.553], [4.015, 2.013, 20.696], [2.037, 0.007, 20.64], [4.015, 6.028, 20.694], [2.024, 4.02, 20.646]]}}, {"contact_face": "(110)", "contact_strains_percent": [3.2, -2.7], "area_angstrom2": 48.3, "formula": "Al32As27Au31", "electron_barrier_eV": 1.17, "hole_barrier_eV": 0.82, "interface_energy_J_per_m2": 0.38, "k_mesh": [6, 4, 1], "largest_force_eV_per_angstrom": 0.089, "relaxation_settled": true, "thickest_mixed_layer_angstrom": 2.8, "contact_atoms": 31, "contact_atoms_over_3.6_angstrom_from_the_semiconductors": 10, "structure_from_the_learned_potential": {"lattice_angstrom": [[4.014, 4.014, 0.0], [-8.028, 4.014, 0.0], [-3.305, -0.117, 39.623]], "species": ["Al", "Au", "Au", "Au", "Au", "Au", "Au", "Au", "Au", "Au", "Al", "Al", "Al", "As", "As", "As", "Al", "Al", "Al", "As", "As", "As", "Al", "Al", "Al", "As", "As", "As", "Al", "Al", "Al", "As", "As", "As", "Al", "Al", "Al", "As", "As", "As", "Al", "Al", "Al", "As", "As", "As", "Al", "Al", "Al", "As", "As", "As", "Al", "Al", "Al", "As", "As", "As", "Al", "Al", "Al", "As", "As", "As", "Al", "Al", "Al", "Au", "Au", "Au", "Au", "Au", "Al", "Au", "Au", "Au", "Au", "Au", "Au", "Au", "Au", "Au", "Au", "Au", "Au", "Au", "Au", "Au", "Au", "Au"], "cartesian_positions_angstrom": [[-0.963, 0.752, -17.091], [1.081, 2.822, -16.812], [-1.821, 5.841, -16.729], [-3.972, 3.901, -16.6], [0.434, 5.646, -14.968], [-0.509, 1.686, -14.787], [-3.799, 6.128, -14.797], [-1.967, 4.017, -14.486], [-6.007, 4.304, -14.474], [1.906, 3.434, -14.226], [-4.01, 4.025, -12.944], [-3.958, 7.934, -12.854], [-0.096, 4.074, -12.821], [-0.004, 1.986, -11.421], [-4.037, 2.056, -11.383], [-3.983, 5.972, -11.339], [-2.01, 2.006, -9.975], [-6.024, 6.013, -9.966], [-1.998, 6.027, -9.915], [1.999, 4.012, -8.549], [-1.997, 4.001, -8.529], [-6.027, 4.024, -8.518], [4.002, 4.017, -7.108], [0.004, 4.01, -7.106], [-4.01, 4.015, -7.106], [-4.014, 6.022, -5.684], [-0.0, 2.006, -5.68], [-4.013, 2.004, -5.683], [-2.007, 2.007, -4.257], [-2.007, 6.021, -4.257], [2.007, 2.007, -4.257], [-2.007, 4.014, -2.838], [-6.021, 4.014, -2.838], [2.007, 4.014, -2.838], [0.0, 0.0, -1.419], [0.0, 4.014, -1.419], [-4.014, 4.014, -1.419], [0.0, 2.007, 0.0], [-4.014, 2.007, 0.0], [-4.014, 6.021, 0.0], [-2.007, 6.021, 1.419], [2.007, 2.007, 1.419], [-2.007, 2.007, 1.419], [-6.021, 4.014, 2.838], [2.007, 4.014, 2.838], [-2.007, 4.014, 2.838], [0.0, 4.014, 4.257], [-4.014, 4.014, 4.257], [0.0, 0.0, 4.257], [-4.011, 2.007, 5.681], [-4.008, 6.02, 5.683], [-0.006, 2.007, 5.682], [2.006, 2.009, 7.098], [-2.0, 6.022, 7.108], [-2.01, 2.006, 7.112], [-6.031, 4.022, 8.525], [-1.998, 4.014, 8.534], [2.01, 4.006, 8.535], [-4.02, 4.04, 9.93], [0.009, 3.994, 9.96], [-8.028, 4.013, 9.961], [-4.011, 2.023, 11.334], [-3.987, 6.022, 11.386], [0.016, 1.989, 11.418], [-2.026, 2.074, 12.842], [-5.978, 6.0, 12.904], [-1.952, 5.996, 12.888], [1.195, 4.056, 14.101], [-6.351, 3.973, 14.432], [-1.548, 3.968, 14.432], [-3.905, 5.351, 14.618], [-4.004, 2.504, 14.795], [3.286, 3.631, 15.24], [0.102, 2.002, 15.69], [-0.222, 4.682, 16.962], [-5.265, 5.807, 17.06], [-2.267, 2.715, 17.041], [-7.188, 3.729, 17.251], [0.284, 2.254, 18.623], [-2.725, 5.247, 18.455], [2.278, 4.252, 18.537], [-4.702, 3.229, 18.413], [-0.219, 4.779, 19.923], [-7.216, 3.722, 20.101], [-2.23, 2.759, 19.932], [-5.209, 5.723, 20.002], [-4.726, 3.191, 21.567], [0.305, 2.239, 21.637], [-2.671, 5.226, 21.562], [2.264, 4.228, 21.572]]}, "structure_relaxed_in_r2scan": {"lattice_angstrom": [[4.014, 4.014, 0.0], [-8.028, 4.014, 0.0], [-3.305, -0.24, 39.628]], "species": ["Al", "Au", "Au", "Au", "Au", "Au", "Au", "Au", "Au", "Au", "Al", "Al", "Al", "As", "As", "As", "Al", "Al", "Al", "As", "As", "As", "Al", "Al", "Al", "As", "As", "As", "Al", "Al", "Al", "As", "As", "As", "Al", "Al", "Al", "As", "As", "As", "Al", "Al", "Al", "As", "As", "As", "Al", "Al", "Al", "As", "As", "As", "Al", "Al", "Al", "As", "As", "As", "Al", "Al", "Al", "As", "As", "As", "Al", "Al", "Al", "Au", "Au", "Au", "Au", "Au", "Al", "Au", "Au", "Au", "Au", "Au", "Au", "Au", "Au", "Au", "Au", "Au", "Au", "Au", "Au", "Au", "Au", "Au"], "cartesian_positions_angstrom": [[-0.919, 0.844, -17.125], [1.153, 2.935, -16.902], [-1.856, 5.85, -16.741], [-3.939, 3.907, -16.678], [0.138, 5.861, -14.732], [-0.225, 1.736, -14.865], [-4.013, 6.092, -14.889], [-1.999, 3.962, -14.424], [-5.962, 4.019, -14.45], [1.911, 3.753, -14.308], [-3.997, 3.992, -12.864], [-3.957, 7.916, -12.86], [-0.101, 4.003, -12.776], [0.005, 1.939, -11.395], [-4.036, 2.007, -11.342], [-3.982, 5.967, -11.339], [-2.003, 1.98, -9.958], [-6.019, 5.996, -9.958], [-2.002, 6.008, -9.899], [2.007, 3.992, -8.532], [-1.996, 3.982, -8.516], [-6.022, 4.011, -8.505], [4.009, 4.006, -7.1], [0.006, 3.999, -7.099], [-4.007, 4.004, -7.098], [-4.013, 6.014, -5.678], [-0.0, 1.997, -5.675], [-4.013, 1.997, -5.68], [-2.007, 2.007, -4.257], [-2.007, 6.021, -4.257], [2.007, 2.007, -4.257], [-2.007, 4.014, -2.838], [-6.021, 4.014, -2.838], [2.007, 4.014, -2.838], [0.0, 0.0, -1.419], [0.0, 4.014, -1.419], [-4.014, 4.014, -1.419], [0.0, 2.007, 0.0], [-4.014, 2.007, 0.0], [-4.014, 6.021, 0.0], [-2.007, 6.021, 1.419], [2.007, 2.007, 1.419], [-2.007, 2.007, 1.419], [-6.021, 4.014, 2.838], [2.007, 4.014, 2.838], [-2.007, 4.014, 2.838], [0.0, 4.014, 4.257], [-4.014, 4.014, 4.257], [0.0, 0.0, 4.257], [-4.013, 2.008, 5.681], [-4.014, 6.02, 5.68], [-0.005, 2.008, 5.681], [2.004, 2.012, 7.096], [-2.006, 6.021, 7.1], [-2.01, 2.01, 7.106], [-6.032, 4.02, 8.514], [-2.002, 4.018, 8.528], [2.001, 4.015, 8.526], [-4.024, 4.04, 9.925], [0.002, 4.008, 9.957], [-8.034, 4.019, 9.942], [-4.019, 2.03, 11.346], [-3.991, 6.031, 11.366], [0.01, 1.998, 11.401], [-2.014, 2.087, 12.831], [-5.985, 5.984, 12.86], [-1.975, 6.002, 12.872], [1.208, 4.052, 14.076], [-6.342, 4.0, 14.424], [-1.558, 3.962, 14.449], [-3.882, 5.365, 14.66], [-4.02, 2.485, 14.837], [3.287, 3.649, 15.241], [0.103, 2.025, 15.72], [-0.199, 4.681, 16.991], [-5.268, 5.835, 17.066], [-2.27, 2.741, 17.058], [-7.212, 3.761, 17.267], [0.295, 2.277, 18.655], [-2.725, 5.266, 18.432], [2.273, 4.28, 18.521], [-4.714, 3.248, 18.379], [-0.222, 4.798, 19.904], [-7.206, 3.706, 20.074], [-2.233, 2.783, 19.897], [-5.188, 5.684, 19.977], [-4.696, 3.138, 21.543], [0.343, 2.186, 21.61], [-2.666, 5.2, 21.567], [2.292, 4.17, 21.528]]}}, {"contact_face": "(110)", "contact_strains_percent": [3.2, -2.7], "area_angstrom2": 96.7, "formula": "Al49As42Au68", "electron_barrier_eV": 1.12, "hole_barrier_eV": 0.87, "interface_energy_J_per_m2": 0.45, "k_mesh": [4, 2, 1], "largest_force_eV_per_angstrom": 0.073, "relaxation_settled": true, "thickest_mixed_layer_angstrom": 0.8, "contact_atoms": 68, "contact_atoms_over_3.6_angstrom_from_the_semiconductors": 39, "structure_from_the_learned_potential": {"lattice_angstrom": [[8.028, 0.0, 0.0], [0.0, 12.041, 0.0], [-1.216, -1.56, 34.223]], "species": ["Au", "Au", "Au", "Au", "Au", "Au", "Au", "Au", "Au", "Au", "Au", "Au", "Au", "Au", "Au", "Au", "Al", "Au", "Au", "Au", "Au", "Au", "Au", "Au", "Al", "Al", "Al", "Al", "Al", "Al", "As", "As", "As", "As", "As", "As", "Al", "Al", "Al", "Al", "Al", "Al", "As", "As", "As", "As", "As", "As", "Al", "Al", "Al", "Al", "Al", "Al", "As", "As", "As", "As", "As", "As", "Al", "Al", "Al", "Al", "Al", "Al", "As", "As", "As", "As", "As", "As", "Al", "Al", "Al", "Al", "Al", "Al", "As", "As", "As", "As", "As", "As", "Al", "Al", "Al", "Al", "Al", "Al", "As", "As", "As", "As", "As", "As", "Al", "Al", "Al", "Al", "Al", "Al", "As", "As", "As", "As", "As", "As", "Al", "Al", "Al", "Al", "Al", "Al", "Au", "Au", "Au", "Au", "Au", "Au", "Au", "Au", "Au", "Au", "Au", "Au", "Au", "Au", "Au", "Au", "Au", "Au", "Au", "Au", "Au", "Au", "Au", "Au", "Au", "Au", "Au", "Au", "Au", "Au", "Au", "Au", "Au", "Au", "Au", "Au", "Au", "Au", "Au", "Au", "Au", "Au", "Au", "Au", "Au"], "cartesian_positions_angstrom": [[8.017, 4.056, -14.541], [4.007, 4.058, -14.483], [4.013, 0.994, -14.388], [4.007, 7.138, -14.394], [4.012, 10.085, -14.361], [8.021, 10.084, -14.351], [8.021, 1.003, -14.375], [8.019, 7.118, -14.38], [2.062, 5.494, -12.935], [5.943, 5.495, -12.928], [2.067, 2.628, -12.921], [5.944, 2.633, -12.912], [1.979, 11.664, -12.775], [1.962, 8.491, -12.777], [6.053, 8.49, -12.776], [6.041, 11.668, -12.769], [8.021, 4.043, -12.01], [4.008, 10.062, -11.488], [8.022, 10.084, -11.474], [4.005, 1.182, -11.402], [4.004, 6.97, -11.402], [8.023, 1.54, -11.38], [8.021, 6.533, -11.366], [3.994, 4.099, -11.206], [5.931, 6.041, -10.036], [2.082, 6.044, -10.032], [5.951, 1.973, -10.01], [2.062, 1.975, -10.007], [2.001, 10.031, -9.984], [6.015, 10.03, -9.984], [6.009, 4.013, -8.58], [2.012, 4.015, -8.577], [6.017, 8.026, -8.518], [2.013, 8.028, -8.516], [2.012, 12.025, -8.507], [6.018, 12.025, -8.508], [8.023, 4.017, -7.129], [4.012, 4.015, -7.117], [8.028, 8.025, -7.101], [8.028, -0.001, -7.096], [4.015, 8.036, -7.089], [4.015, 12.035, -7.086], [4.013, 2.014, -5.687], [4.014, 6.015, -5.688], [4.014, 10.034, -5.669], [8.027, 2.017, -5.694], [8.028, 6.012, -5.693], [8.028, 10.032, -5.681], [6.021, 10.034, -4.257], [6.021, 2.007, -4.257], [6.021, 6.021, -4.257], [2.007, 10.034, -4.257], [2.007, 2.007, -4.257], [2.007, 6.021, -4.257], [6.021, 0.0, -2.838], [6.021, 4.014, -2.838], [6.021, 8.028, -2.838], [2.007, 12.041, -2.838], [2.007, 4.014, -2.838], [2.007, 8.028, -2.838], [0.0, 8.028, -1.419], [0.0, 0.0, -1.419], [0.0, 4.014, -1.419], [4.014, 8.028, -1.419], [4.014, 0.0, -1.419], [4.014, 4.014, -1.419], [0.0, 10.034, 0.0], [0.0, 2.007, 0.0], [0.0, 6.021, 0.0], [4.014, 10.034, 0.0], [4.014, 2.007, 0.0], [4.014, 6.021, 0.0], [2.007, 6.021, 1.419], [2.007, 10.034, 1.419], [2.007, 2.007, 1.419], [6.021, 6.021, 1.419], [6.021, 10.034, 1.419], [6.021, 2.007, 1.419], [2.007, 8.028, 2.838], [2.007, 0.0, 2.838], [2.007, 4.014, 2.838], [6.021, 8.028, 2.838], [6.021, 0.0, 2.838], [6.021, 4.014, 2.838], [4.014, 4.014, 4.257], [4.014, 8.028, 4.257], [4.014, 0.0, 4.257], [8.028, 4.014, 4.257], [8.028, 8.028, 4.257], [8.028, 0.0, 4.257], [4.015, 6.03, 5.686], [3.997, 10.034, 5.704], [4.014, 1.996, 5.686], [8.041, 6.028, 5.675], [8.016, 10.034, 5.699], [8.041, 1.999, 5.675], [6.037, 6.071, 7.079], [6.036, 1.958, 7.08], [2.006, 1.947, 7.105], [2.007, 6.082, 7.104], [6.007, 10.034, 7.126], [1.989, 10.034, 7.14], [6.121, 4.014, 8.448], [2.099, 4.014, 8.457], [6.017, 8.026, 8.572], [6.018, 12.042, 8.573], [1.95, 12.024, 8.607], [1.948, 8.043, 8.608], [4.155, 4.019, 9.896], [0.134, 4.019, 9.909], [4.001, 8.012, 10.034], [4.001, 0.019, 10.033], [7.992, 8.102, 10.176], [7.995, 11.962, 10.173], [6.955, 5.856, 11.17], [6.97, 2.173, 11.169], [3.032, 2.173, 11.188], [3.044, 5.861, 11.197], [6.56, 10.033, 11.334], [3.88, 10.036, 11.577], [1.15, 10.022, 11.755], [0.957, 4.02, 12.335], [4.971, 4.006, 12.351], [4.952, 0.613, 12.388], [4.953, 7.425, 12.394], [0.912, 7.229, 12.436], [0.918, 0.774, 12.429], [2.808, 8.59, 13.883], [2.814, 11.466, 13.879], [6.868, 11.464, 13.923], [6.873, 8.597, 13.929], [6.782, 5.543, 13.966], [6.786, 2.48, 13.956], [2.783, 2.507, 13.968], [2.787, 5.518, 13.978], [4.783, 7.052, 15.365], [0.785, 7.033, 15.396], [4.806, 10.024, 15.342], [0.803, 10.027, 15.378], [4.781, 0.964, 15.352], [0.787, 0.981, 15.381], [4.784, 4.017, 15.368], [0.747, 4.018, 15.372], [2.797, 8.534, 16.882], [6.803, 8.534, 16.885], [2.797, 11.508, 16.864], [6.802, 11.514, 16.879], [2.787, 2.501, 16.845], [6.79, 2.493, 16.833], [2.788, 5.534, 16.875], [6.791, 5.532, 16.879], [0.785, 10.008, 18.384], [4.806, 10.009, 18.379], [0.795, 0.957, 18.331], [4.787, 0.957, 18.329], [0.788, 4.042, 18.333], [4.785, 4.042, 18.335], [0.778, 7.044, 18.372], [4.803, 7.044, 18.367]]}, "structure_relaxed_in_r2scan": {"lattice_angstrom": [[8.028, 0.0, 0.0], [0.0, 12.041, 0.0], [-1.197, -1.526, 34.219]], "species": ["Au", "Au", "Au", "Au", "Au", "Au", "Au", "Au", "Au", "Au", "Au", "Au", "Au", "Au", "Au", "Au", "Al", "Au", "Au", "Au", "Au", "Au", "Au", "Au", "Al", "Al", "Al", "Al", "Al", "Al", "As", "As", "As", "As", "As", "As", "Al", "Al", "Al", "Al", "Al", "Al", "As", "As", "As", "As", "As", "As", "Al", "Al", "Al", "Al", "Al", "Al", "As", "As", "As", "As", "As", "As", "Al", "Al", "Al", "Al", "Al", "Al", "As", "As", "As", "As", "As", "As", "Al", "Al", "Al", "Al", "Al", "Al", "As", "As", "As", "As", "As", "As", "Al", "Al", "Al", "Al", "Al", "Al", "As", "As", "As", "As", "As", "As", "Al", "Al", "Al", "Al", "Al", "Al", "As", "As", "As", "As", "As", "As", "Al", "Al", "Al", "Al", "Al", "Al", "Au", "Au", "Au", "Au", "Au", "Au", "Au", "Au", "Au", "Au", "Au", "Au", "Au", "Au", "Au", "Au", "Au", "Au", "Au", "Au", "Au", "Au", "Au", "Au", "Au", "Au", "Au", "Au", "Au", "Au", "Au", "Au", "Au", "Au", "Au", "Au", "Au", "Au", "Au", "Au", "Au", "Au", "Au", "Au", "Au"], "cartesian_positions_angstrom": [[8.015, 4.037, -14.575], [4.01, 4.038, -14.547], [4.022, 0.957, -14.405], [4.012, 7.148, -14.414], [4.012, 10.071, -14.384], [8.03, 10.068, -14.352], [8.022, 0.962, -14.379], [8.015, 7.116, -14.38], [2.062, 5.476, -13.002], [5.963, 5.482, -12.978], [2.063, 2.635, -12.981], [5.97, 2.636, -12.98], [1.977, 11.681, -12.743], [1.965, 8.476, -12.781], [6.047, 8.488, -12.79], [6.032, 11.673, -12.737], [8.031, 4.04, -12.013], [4.005, 10.041, -11.508], [8.025, 10.056, -11.48], [4.012, 1.301, -11.413], [4.01, 6.9, -11.425], [8.031, 1.579, -11.361], [8.036, 6.475, -11.342], [4.01, 4.12, -11.19], [5.95, 6.05, -9.997], [2.084, 6.052, -9.989], [5.977, 1.973, -9.971], [2.054, 1.972, -9.968], [2.011, 10.047, -10.005], [6.009, 10.052, -10.011], [6.012, 4.018, -8.562], [2.01, 4.016, -8.56], [6.009, 8.049, -8.53], [2.01, 8.048, -8.521], [2.006, 12.024, -8.503], [6.01, 12.026, -8.505], [8.025, 4.02, -7.111], [4.013, 4.016, -7.108], [8.023, 8.025, -7.11], [8.023, 0.001, -7.094], [4.012, 8.039, -7.097], [4.01, 12.036, -7.085], [4.013, 2.013, -5.681], [4.014, 6.021, -5.685], [4.014, 10.034, -5.666], [8.027, 2.015, -5.684], [8.026, 6.02, -5.685], [8.026, 10.031, -5.678], [6.021, 10.034, -4.257], [6.021, 2.007, -4.257], [6.021, 6.021, -4.257], [2.007, 10.034, -4.257], [2.007, 2.007, -4.257], [2.007, 6.021, -4.257], [6.021, 0.0, -2.838], [6.021, 4.014, -2.838], [6.021, 8.028, -2.838], [2.007, 12.041, -2.838], [2.007, 4.014, -2.838], [2.007, 8.028, -2.838], [0.0, 8.028, -1.419], [0.0, 0.0, -1.419], [0.0, 4.014, -1.419], [4.014, 8.028, -1.419], [4.014, 0.0, -1.419], [4.014, 4.014, -1.419], [0.0, 10.034, 0.0], [0.0, 2.007, 0.0], [0.0, 6.021, 0.0], [4.014, 10.034, 0.0], [4.014, 2.007, 0.0], [4.014, 6.021, 0.0], [2.007, 6.021, 1.419], [2.007, 10.034, 1.419], [2.007, 2.007, 1.419], [6.021, 6.021, 1.419], [6.021, 10.034, 1.419], [6.021, 2.007, 1.419], [2.007, 8.028, 2.838], [2.007, 0.0, 2.838], [2.007, 4.014, 2.838], [6.021, 8.028, 2.838], [6.021, 0.0, 2.838], [6.021, 4.014, 2.838], [4.014, 4.014, 4.257], [4.014, 8.028, 4.257], [4.014, 0.0, 4.257], [8.028, 4.014, 4.257], [8.028, 8.028, 4.257], [8.028, 0.0, 4.257], [3.997, 6.032, 5.68], [3.978, 10.033, 5.7], [3.996, 1.993, 5.681], [8.031, 6.027, 5.668], [8.004, 10.033, 5.692], [8.028, 1.998, 5.668], [6.021, 6.054, 7.069], [6.018, 1.96, 7.072], [1.986, 1.94, 7.111], [1.99, 6.073, 7.114], [5.988, 10.028, 7.124], [1.966, 10.027, 7.149], [6.06, 4.006, 8.436], [2.046, 4.004, 8.448], [6.0, 8.008, 8.55], [5.997, 12.044, 8.557], [1.919, 12.014, 8.616], [1.922, 8.037, 8.622], [4.094, 4.022, 9.888], [0.073, 4.017, 9.883], [3.995, 8.007, 10.014], [3.986, 0.007, 10.015], [7.952, 8.098, 10.173], [7.956, 11.953, 10.175], [7.0, 5.861, 11.21], [6.998, 2.16, 11.196], [3.105, 2.139, 11.237], [3.112, 5.884, 11.26], [6.533, 10.02, 11.258], [3.838, 10.032, 11.548], [1.11, 10.032, 11.818], [1.045, 4.018, 12.278], [5.053, 4.007, 12.324], [5.031, 0.524, 12.366], [5.041, 7.519, 12.361], [0.955, 7.258, 12.448], [0.955, 0.774, 12.434], [2.84, 8.604, 13.881], [2.835, 11.46, 13.867], [6.917, 11.474, 13.953], [6.921, 8.6, 13.958], [6.79, 5.548, 13.998], [6.798, 2.484, 13.98], [2.786, 2.529, 13.992], [2.776, 5.505, 14.017], [4.787, 7.058, 15.333], [0.808, 7.029, 15.405], [4.837, 10.032, 15.325], [0.836, 10.035, 15.399], [4.785, 0.961, 15.32], [0.815, 0.992, 15.382], [4.798, 4.026, 15.353], [0.737, 4.018, 15.368], [2.829, 8.538, 16.856], [6.828, 8.541, 16.874], [2.828, 11.512, 16.847], [6.83, 11.515, 16.88], [2.811, 2.515, 16.836], [6.791, 2.497, 16.833], [2.81, 5.549, 16.889], [6.798, 5.549, 16.891], [0.817, 10.004, 18.376], [4.828, 10.001, 18.357], [0.811, 0.94, 18.302], [4.815, 0.931, 18.291], [0.807, 4.072, 18.295], [4.805, 4.074, 18.306], [0.793, 7.079, 18.352], [4.826, 7.091, 18.339]]}}, {"contact_face": "(100)", "contact_strains_percent": [-2.7, -2.7], "area_angstrom2": 80.6, "formula": "Al40As35Au70", "electron_barrier_eV": 1.1, "hole_barrier_eV": 0.9, "interface_energy_J_per_m2": 0.49, "rough_electron_barriers_at_the_semiconductors_upper_and_lower_faces_from_the_field_in_its_middle_eV": [1.01, 1.18], "k_mesh": [4, 4, 1], "largest_force_eV_per_angstrom": 0.033, "relaxation_settled": true, "thickest_mixed_layer_angstrom": 2.2, "contact_atoms": 70, "contact_atoms_over_3.6_angstrom_from_the_semiconductors": 46, "structure_from_the_learned_potential": {"lattice_angstrom": [[4.014, 8.028, 0.0], [-8.028, 4.014, 0.0], [2.847, 0.132, 36.977]], "species": ["Au", "Au", "Au", "Au", "Au", "Au", "Au", "Au", "Au", "Au", "Al", "Au", "Au", "Au", "Au", "Au", "Au", "Au", "Au", "Au", "Al", "Au", "Al", "Al", "Al", "As", "As", "As", "As", "As", "Al", "Al", "Al", "Al", "Al", "As", "As", "As", "As", "As", "Al", "Al", "Al", "Al", "Al", "As", "As", "As", "As", "As", "Al", "Al", "Al", "Al", "Al", "As", "As", "As", "As", "As", "Al", "Al", "Al", "Al", "Al", "As", "As", "As", "As", "As", "Al", "Al", "Al", "Al", "Al", "As", "As", "As", "As", "As", "Al", "Al", "Al", "Al", "Al", "As", "As", "As", "As", "As", "Al", "Al", "Al", "Al", "Al", "Au", "Au", "Au", "Au", "Au", "Au", "Au", "Au", "Au", "Au", "Au", "Au", "Au", "Au", "Au", "Au", "Au", "Au", "Au", "Au", "Au", "Au", "Au", "Au", "Au", "Au", "Au", "Au", "Au", "Au", "Au", "Au", "Au", "Au", "Au", "Au", "Au", "Au", "Au", "Au", "Au", "Au", "Au", "Au", "Au", "Au", "Au", "Au", "Au", "Au"], "cartesian_positions_angstrom": [[-4.202, 4.051, -14.224], [-3.786, 6.935, -14.201], [-0.978, 6.466, -14.129], [-3.367, 9.735, -14.141], [1.826, 6.117, -14.102], [-7.04, 4.517, -14.087], [-0.609, 9.255, -14.117], [1.39, 3.342, -14.052], [-1.352, 3.642, -14.06], [2.242, 8.887, -14.002], [-5.761, 3.012, -12.307], [-5.325, 5.702, -12.068], [-2.664, 5.186, -12.046], [-3.194, 2.427, -11.941], [-4.99, 8.521, -11.928], [-2.208, 8.009, -11.91], [3.624, 7.252, -11.775], [0.658, 7.696, -11.803], [-0.134, 2.127, -11.656], [0.15, 4.997, -11.594], [1.984, 6.062, -10.107], [-2.271, 10.04, -10.085], [-1.645, 5.988, -9.961], [-6.366, 6.089, -9.866], [-1.882, 2.017, -9.879], [-6.066, 4.028, -8.573], [-1.972, 7.999, -8.577], [2.006, 4.09, -8.515], [2.014, 8.004, -8.514], [-1.989, 4.024, -8.471], [-3.978, 7.987, -7.136], [-4.058, 4.028, -7.133], [-8.011, 3.988, -7.088], [-0.007, 8.054, -7.11], [0.014, 4.033, -7.046], [-0.005, 10.055, -5.69], [-4.02, 6.01, -5.683], [-4.006, 9.997, -5.69], [0.004, 1.994, -5.672], [-0.0, 6.054, -5.666], [2.007, 6.021, -4.257], [-2.007, 2.007, -4.257], [-2.007, 6.021, -4.257], [-2.007, 10.034, -4.257], [-6.021, 6.021, -4.257], [2.007, 8.028, -2.838], [-2.007, 4.014, -2.838], [-2.007, 8.028, -2.838], [-6.021, 4.014, -2.838], [2.007, 4.014, -2.838], [-4.014, 8.028, -1.419], [4.014, 8.028, -1.419], [0.0, 4.014, -1.419], [0.0, 8.028, -1.419], [-4.014, 4.014, -1.419], [-4.014, 10.034, 0.0], [0.0, 2.007, 0.0], [0.0, 6.021, 0.0], [-4.014, 2.007, 0.0], [-4.014, 6.021, 0.0], [-2.007, 6.021, 1.419], [-2.007, 10.034, 1.419], [-6.021, 6.021, 1.419], [2.007, 6.021, 1.419], [-2.007, 2.007, 1.419], [-2.007, 8.028, 2.838], [-6.021, 4.014, 2.838], [2.007, 4.014, 2.838], [2.007, 8.028, 2.838], [-2.007, 4.014, 2.838], [0.0, 4.014, 4.257], [0.0, 8.028, 4.257], [-4.014, 4.014, 4.257], [-4.014, 8.028, 4.257], [0.0, 0.0, 4.257], [0.035, 6.02, 5.696], [-4.052, 2.007, 5.689], [-4.012, 6.02, 5.656], [-3.976, 10.034, 5.691], [-0.031, 2.006, 5.697], [-2.007, 6.0, 7.065], [-6.015, 6.038, 7.067], [-2.069, 2.003, 7.108], [2.069, 6.026, 7.111], [-2.007, 10.039, 7.168], [-5.923, 8.018, 8.516], [-2.096, 4.02, 8.518], [-2.004, 7.972, 8.557], [-6.018, 4.068, 8.566], [1.995, 8.03, 8.553], [0.005, 4.012, 9.806], [-0.009, 0.496, 9.932], [-0.011, 7.546, 9.964], [-3.941, 7.715, 10.119], [-4.072, 4.315, 10.134], [-2.6, 5.869, 11.696], [-0.108, 2.406, 11.672], [0.198, 5.612, 11.672], [-5.332, 6.154, 11.712], [-2.166, 8.65, 11.95], [-5.74, 3.351, 11.986], [-2.919, 3.025, 11.966], [-5.003, 9.008, 11.981], [3.471, 7.67, 12.152], [0.677, 8.366, 12.161], [-1.303, 4.24, 13.97], [1.416, 3.769, 13.973], [-6.899, 5.024, 14.136], [-1.006, 7.003, 14.138], [-3.794, 7.408, 14.193], [-4.107, 4.626, 14.197], [1.813, 6.567, 14.192], [-1.687, 1.445, 14.193], [-3.338, 10.206, 14.26], [-0.545, 9.846, 14.266], [-5.745, 3.424, 16.38], [-2.158, 8.619, 16.38], [-2.55, 5.81, 16.33], [-2.915, 3.009, 16.34], [3.482, 7.829, 16.344], [-4.987, 9.024, 16.34], [-5.357, 6.229, 16.331], [0.663, 8.207, 16.342], [0.232, 5.39, 16.28], [-0.109, 2.614, 16.285], [-3.357, 10.246, 18.531], [-3.771, 7.437, 18.529], [-4.15, 4.632, 18.522], [-0.542, 9.835, 18.513], [1.858, 6.612, 18.491], [1.46, 3.81, 18.497], [-6.953, 5.025, 18.523], [-0.959, 7.018, 18.501], [-1.336, 4.207, 18.481], [-1.727, 1.393, 18.489], [-4.973, 9.042, 20.699], [-5.367, 6.238, 20.727], [-5.759, 3.437, 20.703], [-2.166, 8.652, 20.684], [0.256, 5.407, 20.652], [-0.13, 2.588, 20.682], [3.48, 7.828, 20.701], [-2.567, 5.838, 20.679], [-2.948, 3.01, 20.618], [0.667, 8.226, 20.642]]}, "structure_relaxed_in_r2scan": {"lattice_angstrom": [[4.014, 8.028, 0.0], [-8.028, 4.014, 0.0], [2.819, 0.127, 37.05]], "species": ["Au", "Au", "Au", "Au", "Au", "Au", "Au", "Au", "Au", "Au", "Al", "Au", "Au", "Au", "Au", "Au", "Au", "Au", "Au", "Au", "Al", "Au", "Al", "Al", "Al", "As", "As", "As", "As", "As", "Al", "Al", "Al", "Al", "Al", "As", "As", "As", "As", "As", "Al", "Al", "Al", "Al", "Al", "As", "As", "As", "As", "As", "Al", "Al", "Al", "Al", "Al", "As", "As", "As", "As", "As", "Al", "Al", "Al", "Al", "Al", "As", "As", "As", "As", "As", "Al", "Al", "Al", "Al", "Al", "As", "As", "As", "As", "As", "Al", "Al", "Al", "Al", "Al", "As", "As", "As", "As", "As", "Al", "Al", "Al", "Al", "Al", "Au", "Au", "Au", "Au", "Au", "Au", "Au", "Au", "Au", "Au", "Au", "Au", "Au", "Au", "Au", "Au", "Au", "Au", "Au", "Au", "Au", "Au", "Au", "Au", "Au", "Au", "Au", "Au", "Au", "Au", "Au", "Au", "Au", "Au", "Au", "Au", "Au", "Au", "Au", "Au", "Au", "Au", "Au", "Au", "Au", "Au", "Au", "Au", "Au", "Au"], "cartesian_positions_angstrom": [[-4.181, 4.063, -14.246], [-3.798, 6.944, -14.231], [-0.977, 6.485, -14.175], [-3.349, 9.729, -14.161], [1.831, 6.119, -14.131], [-7.022, 4.502, -14.104], [-0.578, 9.274, -14.141], [1.396, 3.359, -14.074], [-1.343, 3.659, -14.085], [2.257, 8.877, -14.046], [-5.729, 3.012, -12.294], [-5.33, 5.714, -12.065], [-2.652, 5.243, -12.05], [-3.161, 2.464, -11.94], [-4.999, 8.527, -11.92], [-2.19, 8.032, -11.923], [3.603, 7.23, -11.779], [0.689, 7.73, -11.785], [-0.135, 2.151, -11.623], [0.153, 5.045, -11.573], [1.983, 6.055, -10.053], [-2.269, 10.03, -10.081], [-1.636, 5.96, -9.921], [-6.363, 6.073, -9.855], [-1.868, 2.004, -9.856], [-6.062, 4.015, -8.564], [-1.982, 7.976, -8.574], [2.01, 4.08, -8.503], [2.0, 7.999, -8.49], [-1.999, 4.007, -8.449], [-3.981, 7.983, -7.126], [-4.062, 4.024, -7.116], [-8.011, 3.98, -7.084], [-0.022, 8.05, -7.101], [0.015, 4.029, -7.042], [-0.007, 10.049, -5.681], [-4.02, 6.01, -5.674], [-4.006, 9.994, -5.684], [0.004, 1.991, -5.671], [-0.003, 6.049, -5.662], [2.007, 6.021, -4.257], [-2.007, 2.007, -4.257], [-2.007, 6.021, -4.257], [-2.007, 10.034, -4.257], [-6.021, 6.021, -4.257], [2.007, 8.028, -2.838], [-2.007, 4.014, -2.838], [-2.007, 8.028, -2.838], [-6.021, 4.014, -2.838], [2.007, 4.014, -2.838], [-4.014, 8.028, -1.419], [4.014, 8.028, -1.419], [0.0, 4.014, -1.419], [0.0, 8.028, -1.419], [-4.014, 4.014, -1.419], [-4.014, 10.034, 0.0], [0.0, 2.007, 0.0], [0.0, 6.021, 0.0], [-4.014, 2.007, 0.0], [-4.014, 6.021, 0.0], [-2.007, 6.021, 1.419], [-2.007, 10.034, 1.419], [-6.021, 6.021, 1.419], [2.007, 6.021, 1.419], [-2.007, 2.007, 1.419], [-2.007, 8.028, 2.838], [-6.021, 4.014, 2.838], [2.007, 4.014, 2.838], [2.007, 8.028, 2.838], [-2.007, 4.014, 2.838], [0.0, 4.014, 4.257], [0.0, 8.028, 4.257], [-4.014, 4.014, 4.257], [-4.014, 8.028, 4.257], [0.0, 0.0, 4.257], [0.034, 6.021, 5.689], [-4.053, 2.005, 5.677], [-4.009, 6.02, 5.645], [-3.97, 10.035, 5.678], [-0.03, 2.006, 5.69], [-2.009, 6.006, 7.054], [-6.01, 6.029, 7.052], [-2.071, 1.999, 7.091], [2.075, 6.03, 7.09], [-2.003, 10.032, 7.155], [-5.919, 8.017, 8.48], [-2.097, 4.021, 8.489], [-1.995, 7.972, 8.551], [-6.014, 4.06, 8.549], [2.005, 8.028, 8.533], [0.009, 4.021, 9.771], [-0.003, 0.506, 9.915], [0.012, 7.514, 9.942], [-3.957, 7.725, 10.067], [-4.056, 4.318, 10.08], [-2.609, 5.868, 11.686], [-0.102, 2.414, 11.638], [0.196, 5.601, 11.647], [-5.316, 6.154, 11.676], [-2.173, 8.643, 11.947], [-5.742, 3.355, 11.957], [-2.933, 3.035, 11.957], [-4.981, 9.006, 11.973], [3.481, 7.678, 12.145], [0.66, 8.375, 12.151], [-1.304, 4.236, 13.984], [1.419, 3.772, 13.971], [-6.88, 5.026, 14.146], [-1.025, 7.002, 14.148], [-3.806, 7.411, 14.21], [-4.098, 4.618, 14.207], [1.81, 6.57, 14.198], [-1.693, 1.442, 14.208], [-3.344, 10.219, 14.28], [-0.553, 9.842, 14.288], [-5.756, 3.424, 16.396], [-2.161, 8.608, 16.388], [-2.554, 5.806, 16.357], [-2.914, 3.011, 16.357], [3.478, 7.826, 16.352], [-5.0, 9.014, 16.357], [-5.368, 6.227, 16.358], [0.667, 8.211, 16.35], [0.23, 5.4, 16.291], [-0.106, 2.624, 16.293], [-3.363, 10.242, 18.561], [-3.764, 7.439, 18.558], [-4.156, 4.637, 18.545], [-0.549, 9.838, 18.532], [1.856, 6.602, 18.512], [1.455, 3.803, 18.522], [-6.974, 5.02, 18.55], [-0.949, 7.008, 18.521], [-1.336, 4.202, 18.501], [-1.738, 1.394, 18.5], [-4.976, 9.028, 20.727], [-5.367, 6.235, 20.766], [-5.768, 3.443, 20.738], [-2.158, 8.651, 20.717], [0.248, 5.389, 20.69], [-0.132, 2.589, 20.723], [3.454, 7.834, 20.729], [-2.579, 5.833, 20.721], [-2.96, 3.013, 20.654], [0.658, 8.221, 20.673]]}}], "notes_on_the_results": {"notes": ["in 3 of its 4 cells the two crystals have mixed, so the interface isn't abrupt: the barrier there is that of the mixed layer found, and not of the contact's own crystal and face, and the interface energy includes the heat of that reaction, as far as this thin cell and short search let it go", "the search could add or remove atoms at the chemical potentials given, as if from a reservoir, and the interface energy includes what that gained; had the two crystals been their only source, with pure elements left over, the same cells would give 0.80 J/m², or less if those elements reacted in turn"]}, "run_times": ["structure search with the learned potential PET-MAD, 5 runs (90 to 159 atoms): 340 to 681 s each on 16 vCPUs (AMD EPYC).", "r²SCAN relaxation in our DFT code, 4 runs (90 to 159 atoms): 93 to 421 s each on 16 vCPUs (AMD EPYC, Intel Xeon).", "r²SCAN single point in our DFT code (125 atoms): 701 s on 16 vCPUs (AMD EPYC).", "r²SCAN single point in our DFT code, 3 runs (90 to 159 atoms): 176 to 349 s each on 16 vCPUs (AMD EPYC)."]}